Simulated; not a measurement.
{"material": "amorphous SiO₂/largely crystalline HfO₂ with an oxide layer of 75% Ta and 25% Mg", "family": "dipole layers between amorphous silica and largely crystalline hafnia", "design": {"dopant": "Mg", "codopant": "Ta", "share": 75}, "added_cations_1e14_per_cm2": {"Mg": 1.81, "Ta": 5.44}, "method": "Learned potentials made this structure. NEP89 quenched the two films, and PET-MAD relaxed them, and then, with every mass set to 25 u, melted the middle of the stack at 5000 K, held it at 3200 K for 4.5 ps, cooled it to 1400 K in 9 ps and then to 100 K, and relaxed it. r²SCAN at 500 eV (PAW, Γ point, dipole correction) then relaxed it for up to 12 steps, towards 0.12 eV/Å. Atoms tagged 0 stayed where the potentials put them, and those tagged 2 moved as one body. The undoped stacks' and crystalline oxides' values were calculated beforehand in the DFT code, with the same PAW files. A threshold shift is the vacuum step of a blank, which is the same stack with a layer of HfO₂, less this stack's.", "check_against_measurements": "This method missed its check: for six elements, differences between mean shifts were 0.32 V off, where 0.25 was allowed and predicting no change gives 0.44. That supports a large change's direction, and not its size. The other quantities are unchecked.", "limits": "There is no silicon channel, gate metal or fixed charge, and the layer was put at the interface by hand. The potentials have no explicit long-range electrostatics. PET-MAD's energies favour large dipoles more than r²SCAN's do, so it probably exaggerates differences between layers. The slab's free faces can set its gap. The melt's height is fixed by an assumed volume for each oxide, which the added thickness mostly repeats.", "note": "This is one small glass. Its step scatters from glass to glass by 0.6 to 1.2 V, depending on the layer, so only the mean of many is a prediction. A state's shares are as the DFT code divides it among the atoms, and another division would give other shares.", "zero_of_the_shifts": "The blank only adds HfO₂ to HfO₂, which should shift nothing, yet its vacuum step lies 0.26 ± 0.05 V from that of the stack with no layer, for an unknown cause. So the zero of these shifts is unsure by about that much, and those from the blank were mostly more negative than the measured ones. This layer's mean shift is negative from the blank and positive from the stack with no layer, so the calculation doesn't show which way it moves a threshold.", "threshold_shift_of_all_cells_V": {"mean": -0.148, "standard_error": 0.067, "cells": 127, "mean_from_the_stack_with_no_layer": 0.116}, "r2SCAN": {"vacuum_step_hafnia_less_silica_eV": -0.908, "slab_gap_eV": 3.441, "highest_filled_state_shares": {"Si": 0.0, "O": 0.95, "Hf": 0.05, "Ta": 0.0, "Mg": 0.0}, "lowest_empty_state_shares": {"Si": 0.01, "O": 0.36, "Hf": 0.03, "Ta": 0.6, "Mg": 0.0}, "threshold_shift_V": -1.184, "largest_force_left_eV_per_angstrom": 0.089, "dopants": {"Mg": {"effective_coordination_number": 4.27, "oxygen_bond_angstrom": 2.009, "share_of_its_oxygens_on_Si": 0.33, "share_of_its_oxygens_on_Hf": 0.44}, "Ta": {"effective_coordination_number": 4.63, "oxygen_bond_angstrom": 1.916, "share_of_its_oxygens_on_Si": 0.35, "share_of_its_oxygens_on_Hf": 0.46}}, "Si_O_Si_bridges": 43, "oxygens_on_one_Si": 10, "O_O_bonds": 0}, "structure_from_the_learned_potentials": {"cell_angstrom": [10.5, 10.5, 29.0], "elements": "Si O Si Si Si O O O O Si O O Si O O O O O Si O O Si O O Si Si O Si O Si O O O O Si O O Si O Si O O O Si Si O Si Si Si O Si O O O Si O O O O O O O O Si O O O O O Si O O O Hf Hf Hf Hf Hf Hf O Hf O Hf O O O O O Hf Hf O O O O Hf O O O Hf O O O O O Hf O O O O Hf Hf Hf Hf O O O O O O O O Hf O Hf O O O Hf O O O O Hf O O O O Hf O Hf O O Hf O Ta O O O O O Ta Ta O O O O O O O O Mg Ta O O Ta O Mg Ta O", "tags": "1111011000111011111000110010011000100100011110010011110001100100001101111212212111112121222112222111121212112122121122111121122111221122222212221111111111111111111111111", "positions_angstrom": [[8.629, 9.284, 11.472], [7.545, 0.107, 11.395], [5.479, 6.712, 10.895], [2.472, 7.591, 9.2], [8.864, 7.868, 6.164], [9.376, 4.03, 15.168], [1.797, 6.767, 10.379], [5.533, 2.681, 6.502], [7.373, 4.471, 5.862], [2.384, 2.802, 8.717], [2.308, 9.451, 12.152], [9.318, 3.683, 9.996], [2.584, 4.998, 14.127], [10.433, 10.126, 8.392], [6.152, 1.409, 13.26], [8.732, 1.249, 9.574], [8.73, 8.459, 10.105], [3.389, 1.779, 9.495], [7.826, 7.444, 9.204], [9.747, 3.645, 5.213], [7.304, 3.575, 8.306], [9.928, 2.061, 5.593], [4.3, 7.809, 11.34], [10.1, 9.774, 11.881], [4.35, 5.27, 8.622], [6.373, 3.944, 7.012], [2.837, 9.103, 9.626], [0.784, 9.171, 7.38], [3.167, 4.187, 8.502], [1.314, 6.257, 11.804], [0.361, 5.017, 11.511], [6.188, 0.344, 5.483], [8.029, 0.079, 7.328], [1.421, 7.861, 8.066], [0.148, 3.538, 10.902], [2.064, 2.247, 7.254], [4.922, 0.519, 7.835], [7.378, 2.513, 13.237], [10.311, 8.581, 6.243], [8.949, 4.845, 5.994], [3.718, 6.763, 8.701], [0.531, 7.456, 12.534], [8.618, 1.646, 16.641], [8.563, 4.489, 8.862], [4.722, 0.895, 9.429], [1.906, 10.106, 6.697], [2.13, 1.106, 6.12], [7.487, 1.55, 10.543], [5.07, 1.144, 6.335], [5.334, 5.141, 7.353], [3.521, 9.203, 11.085], [4.631, 10.382, 10.774], [6.085, 1.672, 9.797], [8.16, 5.902, 9.504], [7.746, 10.481, 5.722], [3.649, 1.097, 5.537], [9.071, 6.394, 5.489], [5.074, 5.308, 10.083], [4.014, 4.269, 14.341], [9.815, 1.931, 7.222], [0.899, 1.515, 5.122], [7.04, 3.858, 14.046], [9.45, 4.824, 7.551], [9.256, 0.728, 8.161], [8.181, 7.773, 7.649], [7.981, 8.925, 5.283], [2.568, 5.814, 12.726], [7.581, 2.735, 11.628], [8.751, 1.072, 5.005], [0.813, 9.047, 12.727], [6.323, 7.618, 9.778], [1.208, 3.035, 9.78], [1.608, 8.901, 19.93], [7.068, 9.102, 23.566], [5.593, 7.745, 18.423], [8.818, 6.518, 22.467], [5.315, 1.266, 22.464], [3.802, 5.085, 19.715], [5.315, 6.515, 22.468], [5.898, 5.503, 15.594], [7.146, 5.178, 19.745], [0.496, 0.525, 18.065], [5.023, 2.177, 18.609], [5.438, 0.695, 16.416], [1.814, 10.397, 23.935], [8.619, 3.825, 19.923], [0.07, 5.109, 21.987], [2.649, 10.02, 16.031], [0.067, 9.104, 23.566], [1.815, 6.516, 22.471], [0.063, 10.358, 21.982], [1.697, 1.035, 20.359], [10.334, 6.318, 18.421], [3.564, 10.354, 21.98], [0.066, 3.852, 23.568], [7.067, 2.379, 22.176], [1.814, 2.703, 23.992], [1.843, 6.034, 20.276], [9.028, 7.781, 17.688], [3.208, 3.184, 19.454], [8.818, 6.248, 20.475], [8.817, 7.953, 23.993], [0.618, 1.506, 15.287], [5.315, 10.394, 23.937], [7.119, 10.346, 19.856], [0.067, 7.635, 22.176], [7.633, 4.195, 17.53], [5.596, 3.802, 19.643], [8.814, 10.395, 23.941], [3.534, 9.84, 19.913], [8.817, 1.267, 22.466], [3.566, 9.102, 23.565], [0.004, 10.165, 19.883], [1.816, 7.956, 23.995], [6.944, 1.335, 18.414], [5.056, 5.778, 17.992], [7.068, 10.352, 21.981], [3.565, 7.628, 22.179], [8.983, 8.991, 19.431], [4.987, 8.295, 16.47], [3.564, 8.142, 18.679], [1.781, 2.033, 18.665], [0.066, 2.386, 22.173], [0.55, 10.088, 16.102], [0.61, 8.365, 17.261], [7.067, 7.629, 22.177], [8.813, 5.144, 23.938], [1.727, 7.25, 18.522], [5.469, 9.053, 19.995], [5.305, 1.018, 20.337], [5.316, 2.702, 23.99], [3.562, 5.102, 21.985], [10.303, 4.96, 19.914], [5.357, 6.364, 20.344], [7.064, 5.103, 21.982], [3.565, 2.379, 22.177], [5.314, 5.144, 23.94], [3.565, 3.851, 23.568], [8.818, 2.703, 23.994], [1.813, 1.268, 22.462], [8.864, 0.959, 20.296], [5.316, 7.954, 23.991], [7.066, 3.85, 23.566], [1.816, 5.146, 23.947], [10.376, 2.757, 14.178], [7.683, 8.645, 12.634], [0.077, 2.59, 12.202], [3.506, 0.722, 18.438], [6.133, 6.246, 12.242], [8.514, 6.566, 16.077], [7.485, 0.255, 16.65], [6.423, 10.029, 13.178], [1.345, 3.988, 14.168], [2.719, 5.535, 17.946], [8.682, 1.8, 13.832], [9.039, 9.543, 16.486], [7.389, 6.806, 18.491], [2.68, 5.952, 15.455], [0.317, 3.337, 18.71], [7.07, 9.992, 14.869], [8.765, 2.597, 18.41], [4.141, 5.06, 16.441], [4.206, 3.296, 16.995], [4.687, 9.528, 13.736], [7.785, 4.895, 15.847], [6.983, 9.332, 17.952], [5.604, 5.102, 13.606], [4.406, 9.807, 15.657], [0.627, 9.395, 14.261]]}, "structure_after_r2SCAN": {"cell_angstrom": [10.5, 10.5, 29.0], "elements": "Si O Si Si Si O O O O Si O O Si O O O O O Si O O Si O O Si Si O Si O Si O O O O Si O O Si O Si O O O Si Si O Si Si Si O Si O O O Si O O O O O O O O Si O O O O O Si O O O Hf Hf Hf Hf Hf Hf O Hf O Hf O O O O O Hf Hf O O O O Hf O O O Hf O O O O O Hf O O O O Hf Hf Hf Hf O O O O O O O O Hf O Hf O O O Hf O O O O Hf O O O O Hf O Hf O O Hf O Ta O O O O O Ta Ta O O O O O O O O Mg Ta O O Ta O Mg Ta O", "tags": "1111011000111011111000110010011000100100011110010011110001100100001101111212212111112121222112222111121212112122121122111121122111221122222212221111111111111111111111111", "positions_angstrom": [[8.81, 9.184, 11.464], [7.674, -0.029, 11.415], [5.548, 6.676, 10.891], [2.428, 7.512, 9.225], [8.864, 7.868, 6.164], [9.707, 3.841, 15.165], [1.806, 6.552, 10.336], [5.533, 2.681, 6.502], [7.373, 4.471, 5.862], [2.384, 2.802, 8.717], [2.465, 9.412, 12.272], [9.333, 3.681, 10.025], [2.871, 4.793, 14.088], [10.433, 10.126, 8.392], [6.405, 1.221, 13.41], [8.768, 1.23, 9.586], [8.845, 8.389, 10.079], [3.432, 1.81, 9.492], [7.869, 7.422, 9.203], [9.747, 3.645, 5.213], [7.304, 3.575, 8.306], [9.928, 2.061, 5.593], [4.361, 7.75, 11.348], [10.288, 9.664, 11.86], [4.35, 5.27, 8.622], [6.373, 3.944, 7.012], [2.732, 9.002, 9.747], [0.784, 9.171, 7.38], [3.167, 4.187, 8.502], [1.438, 6.109, 11.831], [0.409, 4.905, 11.632], [6.188, 0.344, 5.483], [8.029, 0.079, 7.328], [1.421, 7.861, 8.066], [0.169, 3.471, 10.923], [2.064, 2.247, 7.254], [4.922, 0.519, 7.835], [7.619, 2.332, 13.302], [10.311, 8.581, 6.243], [8.949, 4.845, 5.994], [3.718, 6.763, 8.701], [0.734, 7.356, 12.553], [8.966, 1.421, 16.657], [8.578, 4.463, 8.87], [4.739, 0.885, 9.429], [1.906, 10.106, 6.697], [2.13, 1.106, 6.12], [7.537, 1.428, 10.589], [5.07, 1.144, 6.335], [5.334, 5.141, 7.353], [3.573, 9.139, 11.111], [4.621, 10.324, 10.7], [6.138, 1.585, 9.843], [8.165, 5.876, 9.504], [7.746, 10.481, 5.722], [3.649, 1.097, 5.537], [9.071, 6.394, 5.489], [5.108, 5.297, 10.065], [4.341, 4.142, 14.266], [9.815, 1.931, 7.222], [0.899, 1.515, 5.122], [7.35, 3.721, 14.062], [9.45, 4.824, 7.551], [9.256, 0.728, 8.161], [8.181, 7.773, 7.649], [7.981, 8.925, 5.283], [2.722, 5.651, 12.709], [7.674, 2.586, 11.689], [8.751, 1.072, 5.005], [0.967, 8.946, 12.766], [6.378, 7.625, 9.793], [1.198, 3.016, 9.756], [1.954, 8.664, 19.976], [7.432, 8.835, 23.606], [5.932, 7.514, 18.473], [9.182, 6.251, 22.507], [5.68, 1.0, 22.504], [4.161, 4.841, 19.72], [5.68, 6.249, 22.508], [6.224, 5.358, 15.602], [7.506, 4.944, 19.788], [0.814, 0.322, 18.109], [5.393, 1.93, 18.612], [5.768, 0.531, 16.519], [2.179, 10.13, 23.975], [8.981, 3.598, 19.918], [0.435, 4.843, 22.028], [2.934, 9.873, 16.043], [0.431, 8.838, 23.606], [2.18, 6.25, 22.511], [0.428, 10.092, 22.022], [2.06, 0.8, 20.393], [10.704, 6.094, 18.458], [3.929, 10.087, 22.02], [0.431, 3.586, 23.608], [7.432, 2.113, 22.216], [2.178, 2.436, 24.032], [2.208, 5.782, 20.302], [9.393, 7.53, 17.739], [3.59, 2.939, 19.446], [9.189, 6.004, 20.506], [9.182, 7.687, 24.034], [0.896, 1.316, 15.303], [5.68, 10.128, 23.977], [7.478, 10.104, 19.903], [0.432, 7.368, 22.216], [7.975, 3.983, 17.506], [5.968, 3.57, 19.619], [9.179, 10.129, 23.981], [3.902, 9.611, 19.959], [9.182, 1.0, 22.506], [3.931, 8.836, 23.605], [0.355, 9.93, 19.926], [2.181, 7.69, 24.035], [7.339, 1.117, 18.479], [5.398, 5.562, 18.004], [7.433, 10.086, 22.021], [3.93, 7.362, 22.219], [9.324, 8.768, 19.463], [5.263, 8.112, 16.53], [3.918, 7.921, 18.741], [2.144, 1.786, 18.698], [0.43, 2.12, 22.214], [0.834, 9.905, 16.149], [0.971, 8.166, 17.299], [7.432, 7.362, 22.217], [9.178, 4.878, 23.978], [2.08, 7.045, 18.566], [5.826, 8.806, 20.066], [5.643, 0.778, 20.352], [5.681, 2.436, 24.031], [3.927, 4.835, 22.025], [10.675, 4.728, 19.953], [5.711, 6.11, 20.37], [7.428, 4.836, 22.023], [3.93, 2.113, 22.217], [5.679, 4.877, 23.98], [3.93, 3.584, 23.608], [9.182, 2.437, 24.034], [2.178, 1.002, 22.503], [9.225, 0.707, 20.358], [5.681, 7.687, 24.031], [7.431, 3.584, 23.606], [2.181, 4.879, 23.987], [10.661, 2.557, 14.172], [7.948, 8.505, 12.659], [0.175, 2.448, 12.164], [3.857, 0.468, 18.454], [6.254, 6.205, 12.211], [8.858, 6.379, 16.097], [7.82, 0.037, 16.719], [6.69, 9.848, 13.287], [1.7, 3.696, 14.095], [3.077, 5.336, 17.952], [8.93, 1.6, 13.851], [9.357, 9.315, 16.575], [7.742, 6.587, 18.541], [2.931, 5.692, 15.457], [0.7, 3.11, 18.765], [7.35, 9.744, 14.966], [9.147, 2.379, 18.415], [4.462, 4.869, 16.437], [4.572, 3.115, 16.979], [4.966, 9.344, 13.83], [8.108, 4.722, 15.852], [7.284, 9.125, 18.012], [5.938, 5.004, 13.598], [4.708, 9.648, 15.75], [0.74, 9.258, 14.299]]}, "run_times": ["melt and quench of 2 cells with the learned potential PET-MAD, 64 runs (169 atoms): 2,224 to 4,476 s each on 4 vCPUs (AMD EPYC, Intel Xeon).", "r²SCAN relaxation, 128 runs (169 atoms): 119 to 1,225 s each on 16 vCPUs (AMD EPYC, Intel Xeon).", "HSE06 single point, 4 runs (169 atoms): 440 to 830 s each on 16 vCPUs (AMD EPYC, Intel Xeon)."]}